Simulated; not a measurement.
{"formula": "ZnFeO(PO4)", "space_group": "Cc", "property": "electric field gradients and quadrupole couplings", "method": {"name": "r²SCAN+U (U = 2.5 eV on Fe)", "program": "dft", "known_error": "In our tests on 74 crystals, none a known magnet or with a U, 83 quadrupole couplings lay typically 10% from the measured ones, but small ones can be far off, and in four salts with nearly degenerate d orbitals Fe's Mössbauer splittings were mostly 1.6 to 3 times too large."}, "notes": ["The gradients are for atoms at rest. Vzz is the tensor's principal value of largest size. A coupling is the size of eQVzz/h, for the isotope's tabulated quadrupole moment Q (Stone, IAEA, INDC(NDS)-0833, 2021). A site's number counts its element's sites in the structure's order.", "The gradients are those of the magnetic state, whose order, uneven filling of the orbitals or slight distortion can give a site a gradient or an asymmetry that the structure's symmetry forbids. Where it makes a site's atoms differ, the largest is given. An NQR line leaves out the hyperfine field of that order, which would split it.", "The remaining notes are on the crystal's structure and ground state.", "In our tests on oxides, the gap in r²SCAN with a U missed measured ones by 0.5 eV on average, and was about as often too wide as too narrow.", "r²SCAN+U can choose the wrong magnetic order, or give one to a crystal that really has none."], "caution": "Some of these results are doubtful; see the notes after them.", "structure": {"cell": {"a": 7.364, "b": 8.032, "c": 7.07, "beta": 117.69}, "sites": [["Zn", "4a", 0, 0.188, 0], ["Fe", "4a", 0.002, 0.495, 0.2713], ["P", "4a", 0.0026, 0.1402, 0.5211], ["O", "4a", 0.0026, 0.4178, 0.02], ["O", "4a", 0.0229, 0.2494, 0.355], ["O", "4a", 0.1828, 0.0135, 0.6232], ["O", "4a", 0.3208, 0.4847, 0.9152], ["O", "4a", 0.4831, 0.2532, 0.1913]], "relaxed_in": "r²SCAN+U (U = 2.5 eV on Fe)", "starting_structure": "a calculated one from the Materials Project"}, "values": {"sites": {"Zn": {"Vzz_1e21_V_per_m2": -11.8, "asymmetry": 0.23, "Vzz_axis": "along b (towards a neighbouring O)", "isotope": "67Zn", "quadrupole_coupling_size_MHz": 34.8, "highest_NQR_line_MHz": 10.3}, "Fe": {"Vzz_1e21_V_per_m2": -14.4, "asymmetry": 0.18}, "P": {"Vzz_1e21_V_per_m2": 1.69, "asymmetry": 0.41}, "O1": {"Vzz_1e21_V_per_m2": -5.66, "asymmetry": 0.4, "isotope": "17O", "quadrupole_coupling_size_MHz": 3.5, "highest_NQR_line_MHz": 1.02}, "O2": {"Vzz_1e21_V_per_m2": 9.24, "asymmetry": 0.17, "isotope": "17O", "quadrupole_coupling_size_MHz": 5.72, "highest_NQR_line_MHz": 1.7}, "O3": {"Vzz_1e21_V_per_m2": 8.89, "asymmetry": 0.86, "isotope": "17O", "quadrupole_coupling_size_MHz": 5.5, "highest_NQR_line_MHz": 1.49}, "O4": {"Vzz_1e21_V_per_m2": 9.0, "asymmetry": 0.84, "isotope": "17O", "quadrupole_coupling_size_MHz": 5.57, "highest_NQR_line_MHz": 1.51}, "O5": {"Vzz_1e21_V_per_m2": 9.13, "asymmetry": 0.34, "isotope": "17O", "quadrupole_coupling_size_MHz": 5.65, "highest_NQR_line_MHz": 1.66}}}, "ground_state": {"method": "r²SCAN+U", "program": "dft", "energy_above_hull_meV_per_atom": 38, "magnetic_order": "antiferromagnetic"}, "notes_on_the_results": {"notes": ["Where the asymmetry is near 1, Vzz's sign and axis say little.", "The remaining notes are on the crystal's structure and ground state.", "The crystal's relaxation began in space group P1 with 16 atoms in the primitive cell, and ended within 0.03 Å of the higher symmetry of space group Cc."]}, "run_times": {"this_property": ["r²SCAN+U single point with electric field gradients (32 atoms, 120 k-points, spin-polarised): 65 s on 16 vCPUs (AMD EPYC)."]}}